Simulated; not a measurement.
{"step": "HCOOH* → HCO* + OH*", "covered_by": "(Cp)*, 2 in the cell, or 1.3 a nm²", "abbreviations": {"Cp": "cyclopentadienyl, C5H5"}, "face": "Rh(111)", "about": "Part of a network of reactions for the thermal atomic layer deposition of Rh on itself. The slab was cut from the crystal at rev-vdW-DF2's lattice (a = 3.811 Å), and is 6.6 Å thick, with its lowest 50% of atoms held. In rev-vdW-DF2's tests of this slab with Cl, CO and an adatom, a finer k-mesh than the energies' moved an energy of adsorption by up to 0.01 eV (0.6%), a wider cell (where the site was the same) by 0.04 eV (2.1%), and more held layers by 0.06 eV (3.0%), where the percentages are of those energies' mean size. The clean slab has no moment in rev-vdW-DF2, but r²SCAN+rVV10 has a magnetic state that is 3 meV an atom lower, which isn't used.", "method": "Plane-wave PAW DFT in our DFT code. rev-vdW-DF2 made the structures and vibrations, from starts that learned potentials proposed, and r²SCAN+rVV10, optB88-vdW and RPBE are single points on those structures. optB88-vdW is close kin to rev-vdW-DF2, so their agreement shows little. RPBE has no dispersion, so it binds large fragments too weakly, to the slab and to each other. A star marks what is adsorbed. Energies are electronic, with no zero-point energy unless they say so. PET-MAD ran with D3 dispersion. The slab is Rh100, with its lowest 50 atoms held, in a cell of 1.57 nm² by 22.5 Å, with a dipole correction. Its k-mesh is 2×2 shifted for structures and 3×3 for energies, which are extrapolated from a Gaussian smearing of 0.2 eV. Each energy had a search for lower electronic states. rev-vdW-DF2's also tested for a magnet, and the other methods have spin only where it found one. In a bond or a structure the slab's atoms are marked (s) and the layer's (l), and z is from the slab's highest atom under the layer alone. Atoms count as bonded within 1.22 times the sum of their covalent radii plus 0.1 Å, and hollows of different stacking aren't told apart. Wavenumbers are with the slab held still, so by the reduced mass the stretch of a bond to one of its atoms is too low, by up to about half where that atom is much the lighter. The layer is held still too, so the stretch of a heavy atom's bond to one of its light atoms can be several times too low. The layer's copies are spectators, and whatever the equation names is added to them. Every structure has that same count, which stay whole on the slab but are arranged anew, and its energy is taken against the layer alone, as its own search arranged it, which needn't be the lowest way. What is added can squeeze the spectators into the rest of a small cell, which can cost more than on a wide face at this coverage. Only a metal atom that is added, bare or in a complex, may bond to spectators, and not if one of its ligands is their like. Any other bond to one counts as another species, and so as another step. Whether such a layer would form, or last at a process's temperature, isn't tested here. Each reactant and product is at its lowest found, in a cell of its own with the whole layer.", "the_layer_alone_in_rev-vdW-DF2": {"copies_by_their_bonds": {"C to 1 Rh (×5)": 2}}, "search": "The learned potential PET-MAD began 18 scans and 40 guesses with the bonds half made, tried tops in 64 further arrangements of the spectators, and refined the lowest. DFT tried 3 of its lowest paths, and a lower one may exist. Moves between sites, of the spectators too, are taken to be faster than the step.", "known_errors": ["Against 15 barriers of small molecules on Ru, Rh, Ir and NiAl, derived from measurements (three are those of functionals that match molecular beams, one of them RPBE), the mean absolute error was 0.41 eV (46% of the mean size) in rev-vdW-DF2, 0.50 (55%) in r²SCAN+rVV10, 0.35 (39%) in optB88-vdW and 0.16 (18%) in RPBE. On average rev-vdW-DF2 put the 7 from the gas 0.56 eV (77%) too low, the 5 splittings on the surface 0.29 eV (31%) too low and the 3 recombinations 0.28 eV (22%) too high. In rev-vdW-DF2, 29 differences between them of over 0.2 eV (0.87 on average) were 58% off, and 86% had the right sign. So rev-vdW-DF2 missed our pass mark (0.2 eV and 25%, with differences under 50% off and 85% right in sign). RPBE met it. Trends between faces are barely tested. No measured case had a halogen, a precursor or a large ligand, or was on Mo or a silicide.", "That check is of clean faces. Among spectators only two values were checked, water's binding among O on Ru and CO's barrier to burning among O on Rh (with 0.44 of a layer, against the measured 0.5), and the mean absolute error was 0.18 eV (20% of the mean size) in rev-vdW-DF2, 0.33 (37%) in r²SCAN+rVV10, 0.18 (21%) in optB88-vdW and 0.27 (30%) in RPBE. These are too few for a pass.", "A lower arrangement may exist. A fragment that is no step's reactant has seldom had such a start.", "Of 161 random states and tops on covered faces, a search twice as long from another seed found one lower by over 0.1 eV for 29 (18%), by 1.12 eV at most, and only a higher one for 25. It found one for 1 of the 2 that had none.", "In 14 random cases with no spin in the narrower cells, VASP's r²SCAN+rVV10 gave the saddles' heights over their two ends within 0.008 eV of this program's on average (1.0% of their mean size), and 0.04 eV at worst."], "outcome": "The top is a saddle that was converged on DFT's forces, with a negative curvature along its mode. DFT relaxations from its two sides gave the structures before and after it. Those could stop at 0.05 eV/Å, so either may be a shelf and no true minimum.", "top_above_the_reactants_eV": {"covered": {"rev-vdW-DF2": 0.28, "r²SCAN+rVV10": 0.2, "optB88-vdW": 0.26, "RPBE": 0.69, "range": "0.49 eV, 137% of their mean size (0.08 eV without RPBE)"}, "clean": {"rev-vdW-DF2": 0.52, "r²SCAN+rVV10": 0.45, "optB88-vdW": 0.5, "RPBE": 0.79}}, "top_above_the_free_molecule_eV": {"covered": {"rev-vdW-DF2": -0.4, "r²SCAN+rVV10": -0.67, "optB88-vdW": -0.47, "RPBE": 0.66, "range": "1.33 eV, 242% of their mean size (0.27 eV without RPBE)", "signs": "differ, but only by RPBE's"}, "clean": {"rev-vdW-DF2": -0.22, "r²SCAN+rVV10": -0.48, "optB88-vdW": -0.27, "RPBE": 0.71}}, "top_above_the_products_eV": {"covered": {"rev-vdW-DF2": 0.47, "r²SCAN+rVV10": 0.54, "optB88-vdW": 0.43, "RPBE": 0.41, "range": "0.13 eV, 28% of their mean size (0.11 eV without RPBE)"}}, "reaction_energy_eV": {"covered": {"rev-vdW-DF2": -0.18, "r²SCAN+rVV10": -0.33, "optB88-vdW": -0.16, "RPBE": 0.28, "range": "0.61 eV, 257% of their mean size (0.17 eV without RPBE)", "signs": "differ, but only by RPBE's"}}, "rise_of_the_top_from_the_clean_face_eV": {"rev-vdW-DF2": -0.18, "r²SCAN+rVV10": -0.18, "optB88-vdW": -0.2, "RPBE": -0.04, "range": "0.16 eV, 107% of their mean size (0.02 eV without RPBE)", "signs": "agree"}, "rates": {"about": "By transition-state theory, at kT/h over the highest in free energy of the top and the two sides, with no tunnelling, diffusion or count of equivalent paths. Where two fragments meet, a constant is per site, and is to be multiplied by both coverages. The adsorbate's atoms vibrate harmonically on a rigid slab, with imaginary modes and those under 50 cm⁻¹ raised to that, which understates the entropy of what is loosely bound. They leave out the layer's own vibrations and the entropy of its arrangements.", "°C": [200, 300, 400], "forward": {"rev-vdW-DF2_zero_point_change_to_the_top_eV": -0.05, "rev-vdW-DF2_prefactor_over_the_top_at_300_°C_per_s": "4.4e+11", "log10_rate_constant_per_s": {"rev-vdW-DF2": [9.1, 9.6, 9.9], "r²SCAN+rVV10": [10.0, 10.3, 10.5], "optB88-vdW": [9.4, 9.8, 10.1], "RPBE": [4.8, 6.0, 6.9], "range": [5.2, 4.3, 3.6], "range_without_RPBE": [0.9, 0.7, 0.6]}}, "backward": {"rev-vdW-DF2_zero_point_change_to_the_top_eV": 0.02, "rev-vdW-DF2_prefactor_over_the_top_at_300_°C_per_s": "4.7e+12", "log10_rate_constant_per_s": {"rev-vdW-DF2": [7.5, 8.4, 9.0], "r²SCAN+rVV10": [6.7, 7.8, 8.5], "optB88-vdW": [7.9, 8.7, 9.3], "RPBE": [8.0, 8.8, 9.4], "range": [1.3, 1.0, 0.9], "range_without_RPBE": [1.2, 0.9, 0.8]}}, "from_the_gas": {"about": "Of an ideal gas that is trapped at every collision, and then either leaves or takes this step, on 15 sites a nm². It assumes a free way to where the path begins, which may be a ready hole in the layer, so the real chance may be orders of magnitude lower.", "collisions_per_site_and_s_at_10_Pa": [12000.0, 11000.0, 10000.0], "log10_chance_per_collision_if_the_way_in_is_free": {"rev-vdW-DF2": [-0.4, -1.0, -1.4], "r²SCAN+rVV10": [0.0, 0.0, -0.1], "optB88-vdW": [-0.1, -0.5, -0.9], "RPBE": [-11.6, -10.3, -9.4], "range": [11.6, 10.3, 9.3], "range_without_RPBE": [0.4, 1.0, 1.3]}}}, "in_rev-vdW-DF2": {"apart": {"HCOOH*": "O to 1 Rh", "HCO*": "C to 2 Rh; O to 1 Rh", "OH*": "O to 2 Rh"}, "along_the_path": {"before": {"eV_against_the_top_on_the_structures_mesh": -0.23, "parting_C2–O4_Å": 1.48, "bonded": "O to 1 Rh (×2); C to 1 Rh"}, "top": {"eV_against_the_top_on_the_structures_mesh": 0.0, "parting_C2–O4_Å": 2.01, "bonded": "O to 1 Rh (×2); C to 1 Rh"}, "after": {"eV_against_the_top_on_the_structures_mesh": -0.37, "parting_C2–O4_Å": 3.69, "bonded": "O to 1 Rh; C to 1 Rh; O to 2 Rh"}}, "at_the_top": {"bonds_to_the_slab_Å": {"O1–Rh(s)": [2.14], "C2–Rh(s)": [1.99], "O4–Rh(s)": [2.07]}, "own_bonds_Å": {"O1–C2": 1.27, "C2–H3": 1.11, "O4–H5": 0.98}, "bader_charge_e": -0.63, "bader_charges_e": {"O1": -1.06, "C2": 0.78, "H3": 0.08, "O4": -0.94, "H5": 0.52}, "work_function_eV": {"the_layer_alone": 4.38, "with_it": 4.38}, "wavenumbers_cm-1": "245i 126 164 211 338 378 395 532 627 752 871 1146 1333 2905 3562", "to_the_nearest_spectators_Å": ["O1–H(l) 2.38", "O1–H(l) 2.65"], "structure_Å": "O1 0.00 0.00 1.91; C2 1.21 0.36 1.80; H3 1.86 0.31 2.69; O4 0.97 2.35 1.93; H5 1.85 2.73 2.13; Rh(s) -0.64 0.18 -0.13; Rh(s) 2.05 0.23 -0.01; Rh(s) 0.75 2.58 -0.11; H(l) -1.95 1.27 2.40; H(l) -1.97 -1.68 2.45"}}, "notes": ["Some of the clean face's values are from a cell of another width."], "doubts": ["The barrier to getting through the layer from the gas has no estimate here, and may be what limits this step.", "Some of these results are doubtful; see the notes after them."], "notes_on_the_results": {"doubts": ["In rev-vdW-DF2 1 of 5 starts of HCOOH* on the clean face didn't stay as they were. The lowest of those became COOH* + H*, 0.43 eV below the given state, which may be short-lived."]}, "run_times": ["a search for a fragment's layers with the learned potential PET-MAD (160 atoms): 1,438 s on 16 vCPUs (AMD EPYC).", "anneals by molecular dynamics, and relaxations with a learned potential, and not DFT (120 atoms): 133 s on one shared H100.", "relaxations with a learned potential, and not DFT (120 atoms): 1 s on one shared H100.", "rev-vdW-DF2 relaxation of a slab in our DFT code, 4 runs (120 atoms): 124 to 197 s each on 16 vCPUs (AMD EPYC).", "rev-vdW-DF2 single point on a slab in our DFT code, with a search for lower electronic states, 4 runs (120 to 125 atoms): 63 to 3,073 s each on 16 vCPUs (AMD EPYC, Intel Xeon).", "a search for a fragment's poses with the learned potential PET-MAD (105 atoms): 525 s on 16 vCPUs (AMD EPYC).", "a search for a step's saddles with the learned potential PET-MAD, 2 runs (105 to 125 atoms): 1,330 to 3,254 s each on 16 vCPUs (AMD EPYC, Intel Xeon).", "a search for a fragment's poses among spectators with the learned potential PET-MAD (125 atoms): 620 s on 16 vCPUs (AMD EPYC).", "rev-vdW-DF2 search for a saddle and its ends in our DFT code, with the learned potential PET-MAD choosing the steps (125 atoms): 3,028 s on 16 vCPUs (Intel Xeon).", "r²SCAN+rVV10 single point on a slab in our DFT code, with a search for lower electronic states, 2 runs (120 to 125 atoms): 273 to 813 s each on 16 vCPUs (AMD EPYC, Intel Xeon).", "optB88-vdW single point on a slab in our DFT code, with a search for lower electronic states, 2 runs (120 to 125 atoms): 123 to 145 s each on 16 vCPUs (AMD EPYC).", "RPBE single point on a slab in our DFT code, with a search for lower electronic states, 2 runs (120 to 125 atoms): 86 to 152 s each on 16 vCPUs (AMD EPYC, Intel Xeon).", "rev-vdW-DF2 force constants of an adsorbate by finite differences in our DFT code (125 atoms): 1,021 s on 16 vCPUs (AMD EPYC)."]}